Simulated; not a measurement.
{"formula": "Ba3NiRuSbO9", "space_group": "P-3m1", "property": "refractive index and optical absorption", "method": {"name": "r²SCAN+U by independent particles, moved to HSE06's gap, without excitons, local fields, phonons or spin–orbit coupling", "program": "dft", "known_error": "We have no test on magnets, and in our tests on 54 other crystals with direct gaps over 1.2 eV, it missed the refractive index measured below the gap by 3% on average."}, "notes": ["In a magnet one shift for all transitions is crude, and those within an ion's own shell, which colour many such crystals, are missing. Its magnetic order, with its orbitals, has less symmetry than the given structure, and so adds to any difference between polarisations. Domains, or warmth, would average that part out. If p, d or f levels of Sb form a band edge, spin–orbit coupling mixes them, which can brighten a weak or forbidden transition, though not one that parity forbids, and can shrink the spread between polarisations.", "Spin–orbit coupling, which is left out, may change the gap and this spectrum.", "The onsets share the error of HSE06's gap. In our tests on 44 magnetic insulators of 3d metals, HSE06 missed the measured gap, mostly an edge of absorption, by 0.7 eV on average, and was usually too wide.", "The remaining notes are on the crystal's structure and ground state.", "The magnetic orders were compared without spin–orbit coupling, which is strong on Ru, and can change which is lowest.", "r²SCAN+U can choose the wrong magnetic order, or give one to a crystal that really has none."], "caution": "Some of these results are doubtful; see the notes after them.", "values": {"refractive_index_at_long_wavelengths": 2.14, "electronic_permittivity": 4.59, "refractive_index_at_589_nm": 2.24, "refractive_index_at_589_nm_by_polarisation": {"across c": 2.22, "along c": 2.26}, "birefringence_at_long_wavelengths": 0.032, "birefringence_at_589_nm": 0.049, "abbe_number": null, "onset_of_direct_absorption_at_1_per_μm_eV": 2.85, "onset_above_band_gap_eV": 0.27, "onset_of_direct_absorption_at_10_per_μm_eV": 3.13, "direct_absorption_at_589_nm_per_μm": 0, "efficiency_of_an_ideal_solar_cell_0.5_μm_thick_by_direct_absorption_percent": 5.6}, "structure": {"cell": {"a": 5.808, "c": 14.293}, "sites": [["Ba", "2c", 0, 0, 0.2498], ["Ba", "2d", "1/3", "2/3", 0.0865], ["Ba", "2d", "1/3", "2/3", 0.4081], ["Ni", "1a", 0, 0, 0], ["Ni", "1b", 0, 0, 0.5], ["Ru", "2d", "1/3", "2/3", 0.6485], ["Sb", "2d", "1/3", "2/3", 0.8445], ["O", "6i", 0.1711, 0.8289, 0.5812], ["O", "6i", 0.1686, 0.8314, 0.9146], ["O", "6i", 0.4827, 0.5173, 0.7464]], "relaxed_in": "r²SCAN+U (U = 2.4 eV on Ni)", "starting_structure": "a calculated one from the Materials Project"}, "ground_state": {"method": "r²SCAN+U", "program": "dft", "energy_above_hull_meV_per_atom": 0, "magnetic_order": "antiferromagnetic"}, "notes_on_the_results": {"notes": ["Every transition is moved up by 1.30 eV, which makes the least direct gap 2.67 eV, as in HSE06. The band gap in HSE06 is 2.58 eV, and without phonons nothing is absorbed between the two.", "The transition across r²SCAN+U's least direct gap is forbidden or nearly so: its Kane energy 2|p|²/m is under 0.01 eV. No transition at that point up to 3.0 eV higher has a mean Kane energy of 1 eV.", "Some polarisation reaches 1 per μm at 2.82 eV, and at 3.03 eV all of them do, a spread of 0.21 eV. By axis, it is first reached at 2.84 eV across c and 2.88 eV along c.", "Up to 10 eV, the mean ε₂, smoothed, has peaks of 1.3 at 3.2 eV, 3.1 at 4.0 eV, 3.7 at 6.6 eV and 4.4 at 9.5 eV.", "The mean index rises by 0.0968 from 656 to 486 nm, for an Abbe number of 12.8, which doesn't count, since the crystal absorbs at or near those wavelengths.", "Sunlight (AM1.5G) offers 5.3 mA/cm² above the band gap of 2.58 eV, of which a film 500 nm thick on a mirror, with no reflection at its front, absorbs 2.7 by direct transitions. With only the radiative loss of a perfect absorber with that gap, a film's efficiency would be 5.6%.", "The order of its spins splits polarisations that the given structure makes alike, so the spread of the onsets is unsure, and the birefringence may owe something to that order.", "HSE06 can hold up moments and open a false gap in a compound of a 4d or 5d metal that is really a metal, as many ruthenates and molybdates are.", "The remaining notes are on the crystal's structure and ground state.", "In its magnetic order, a distortion shifts atoms by up to 0.09 Å, which is averaged out in the structure that is given.", "The crystal has moments on Ru, which has no U, and in our tests on such compounds the gap in r²SCAN+U was typically a third of HSE06's."]}, "run_times": {"this_property": ["HSE06 single point with band energies (60 atoms, 8 k-points, bands at 4 k-points, spin-polarised): 1.8 min on 32 vCPUs (AMD EPYC).", "r²SCAN+U single point with independent-particle optics (60 atoms, 72 k-points, 278 empty bands, spin-polarised): 1.9 h on 32 vCPUs (AMD EPYC).", "r²SCAN+U single point with independent-particle optics (60 atoms, 72 k-points, 1 k-point for the optics, 176 empty bands, spin-polarised): 10 min on 16 vCPUs (AMD EPYC).", "Together these used 64 vCPU-hours."]}}